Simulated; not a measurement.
{"formula": "EuEr2S4", "space_group": "Pnma", "property": "Mössbauer parameters", "of": {"nucleus": "151Eu"}, "method": {"name": "r²SCAN", "program": "our DFT code", "known_error": "In our tests its isomer shifts missed 26 measured ones by 1.3 mm/s on average, of a range of 14."}, "notes": ["The parameters are for atoms at rest. Velocities are for the γ ray of 21.54 keV. The coupling is eQVzz, for the ground level's tabulated quadrupole moment Q of +903 mb (Stone, IAEA, INDC(NDS)-0833, 2021).", "Spin–orbit coupling is left out, which can move the gradients at and beside Eu. In our tests it moved some heavy elements' by next to nothing, and Bi's in Bi₂Se₃ by over half.", "The gradients are those of the magnetic state, whose order, uneven filling of the orbitals or slight distortion can give a site a gradient or an asymmetry that the structure's symmetry forbids.", "The remaining notes are on the crystal's structure and ground state.", "Er is calculated as trivalent, with its 4f electrons held in the core, so their moment and levels are left out. Its PAW file is pslibrary's, regenerated with an added f projector that was set by agreement with VASP.", "r²SCAN can make the volume of a compound of divalent Eu 5% too small.", "r²SCAN puts europium's filled 4f states too high, so the real gap may be much wider than r²SCAN's.", "r²SCAN can choose the wrong magnetic order, or give one to a crystal that really has none."], "caution": "The crystal's structure or ground state is in some doubt; see the notes after the results.", "values": {"sites": {"Eu": {"isomer_shift_mm_per_s": -12.6, "quadrupole_coupling_mm_per_s": -2.01, "Vzz_1e21_V_per_m2": -1.6, "asymmetry": 0.36, "Vzz_axis": "along b"}}}, "structure": {"cell": {"a": 11.856, "b": 3.929, "c": 14.14}, "sites": [["Eu", "4c", 0.2419, 0.25, 0.1627], ["Er", "4c", 0.0658, 0.25, 0.3891], ["Er", "4c", 0.0826, 0.25, 0.9002], ["S", "4c", 0.0883, 0.25, 0.5783], ["S", "4c", 0.2936, 0.25, 0.8246], ["S", "4c", 0.3697, 0.25, 0.529], ["S", "4c", 0.4753, 0.25, 0.2844]], "relaxed_in": "r²SCAN", "starting_structure": "a calculated one from the Materials Project"}, "ground_state": {"method": "r²SCAN", "program": "our DFT code", "energy_above_hull_meV_per_atom": 0, "magnetic_order_without_the_4f_moments_of_Er": "antiferromagnetic", "kind_of_order_is_decided_in_this_method": false}, "notes_on_the_results": {"notes": ["No hyperfine field is given, since in our tests at Eu and Gd its contact part was 3 to 8 times the whole measured field.", "The isomer shift is against EuF₃, from the density at the nucleus by a straight line that is fitted to the measured shifts of 26 sites. It spreads the shifts of Eu(II) about half as widely again as they are measured. For Eu(III) it has held only in oxides and a fluoride. Beside Cl and Br, r²SCAN left that ion partly divalent, and its shift 4 mm/s too low. We haven't compared this nucleus's calculated couplings with measured ones. Any hyperfine field from the 4f moments of Er is left out.", "The remaining notes are on the crystal's structure and ground state.", "The magnetic order is undecided, since the lowest states are too close to rank with confidence."]}, "run_times": {"this_property": ["Our DFT code, r²SCAN single point with electric field gradients (28 atoms, 56 k-points, spin-polarised): 1.7 min on 16 vCPUs (AMD EPYC)."]}}